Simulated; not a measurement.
{"formula": "RbPbMn2Br8", "space_group": "P-3", "property": "band gap", "method": {"name": "HSE06, without phonons or spin–orbit coupling", "program": "dft", "known_error": "In our tests on 44 magnetic insulators of 3d metals, HSE06 missed the measured gap, mostly an edge of absorption, by 0.7 eV on average, and was usually too wide."}, "notes": ["The least direct gap is taken within one spin.", "Spin–orbit coupling, which is left out, may narrow or close this gap.", "In our tests on 186 insulators with lead, it took 0.3 eV off the gap in the median, and up to 1.4.", "HSE06 can hold up moments and open a false gap in a compound that is really a metal, as many with one d electron or a mixed valence are.", "HSE06 with spin–orbit coupling isn't set up here for magnets.", "The remaining notes are on the crystal's structure and ground state.", "r²SCAN+U+rVV10 can choose the wrong magnetic order, or give one to a crystal that really has none."], "caution": "The crystal's structure or ground state is in some doubt; see the notes after the results.", "structure": {"cell": {"a": 6.839, "c": 9.766}, "sites": [["Rb", "1a", 0, 0, 0], ["Pb", "1b", 0, 0, 0.5], ["Mn", "2d", "1/3", "2/3", 0.2451], ["Br", "2d", "1/3", "2/3", -0.0043], ["Br", "6g", 0.0241, 0.3457, 0.6818]], "relaxed_in": "r²SCAN+U+rVV10 (U = 1.7 eV on Mn)", "starting_structure": "a calculated one from the Alexandria database"}, "values": {"band_gap_eV": 0.16, "gap_type": "indirect", "valence_top_at": "M", "conduction_bottom_at": "Γ", "least_direct_gap_eV": 0.29, "least_direct_gap_at": "Γ", "band_gap_with_spin_orbit_eV": null, "sizes_of_the_largest_moments_within_atomic_spheres_μB": {"Mn": 4.33, "Pb": 0.12}}, "ground_state": {"method": "r²SCAN+U+rVV10", "program": "dft", "energy_above_hull_meV_per_atom": 109, "band_gap_eV": 0.0, "band_gap_with_spin_orbit_eV": 0.0, "magnetic_order": "ferromagnetic"}, "notes_on_the_results": {"notes": ["Both edges belong to the majority spin.", "The remaining notes are on the crystal's structure and ground state.", "The crystal comes out as a metal with its U, which suits insulators: a U favours moments, and an order of charges or orbitals that would open a gap can be missed.", "Spin–orbit coupling takes the ground state's density of states at the Fermi level from 0.16 to 0.04 per eV per atom."]}, "run_times": {"this_property": ["HSE06 single point with band energies, 3 runs (12 atoms, 48 k-points, spin-polarised): from 87 s to 3.1 min (both of those: bands at 4 k-points) on 16 vCPUs (Intel Xeon), summing to 6.0 min.", "HSE06 single point with band energies (12 atoms, 48 k-points, bands at 6 k-points, spin-polarised): 73 s on 32 vCPUs (Intel Xeon).", "PBEsol+U single point, 2 runs (12 atoms, 9 k-points, spin-polarised): 8 to 10 s each on 4 vCPUs (Intel Xeon).", "PBEsol+U search for the lowest filling of the orbitals (12 atoms, 9 k-points, spin-polarised, light settings): 10 s on 4 vCPUs (Intel Xeon).", "Together these used 2.3 vCPU-hours."]}}